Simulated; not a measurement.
{"formula": "La8InGa2", "space_group": "C2/m", "property": "electric field gradients and quadrupole couplings", "method": {"name": "r²SCAN", "program": "dft", "known_error": "In our tests on 74 crystals, 83 quadrupole couplings of various elements lay typically 10% from the measured ones, and within 25% four times in five, though small ones can be far off."}, "notes": ["The gradients are for atoms at rest. Vzz is the tensor's principal value of largest size. A coupling is the size of eQVzz/h, for the isotope's tabulated quadrupole moment Q (Stone, IAEA, INDC(NDS)-0833, 2021). A site's number counts its element's sites in the structure's order.", "Spin–orbit coupling is left out, which can move the gradients at and beside In. In our tests it moved some heavy elements' by next to nothing, and Bi's in Bi₂Se₃ by over half.", "At La1, La2, La3 and In, a coarser mesh of k-points may change the gradient by up to a quarter, or by 0.04 × 10²¹ V/m² where it is small."], "values": {"sites": {"La1": {"Vzz_1e21_V_per_m2": 15.2, "asymmetry": 0.4, "isotope": "139La", "quadrupole_coupling_size_MHz": 75.5, "highest_NQR_line_MHz": 15.9}, "La2": {"Vzz_1e21_V_per_m2": 17.6, "asymmetry": 0.77, "isotope": "139La", "quadrupole_coupling_size_MHz": 87.5, "highest_NQR_line_MHz": 17.6}, "La3": {"Vzz_1e21_V_per_m2": 6.28, "asymmetry": 0.69, "isotope": "139La", "quadrupole_coupling_size_MHz": 31.3, "highest_NQR_line_MHz": 6.36}, "In": {"Vzz_1e21_V_per_m2": 6.72, "asymmetry": 0.06, "isotope": "115In", "quadrupole_coupling_size_MHz": 125, "highest_NQR_line_MHz": 20.9}, "Ga": {"Vzz_1e21_V_per_m2": 7.36, "asymmetry": 0.11, "Vzz_axis": "at 62° to its shortest bond (to La)", "isotope": "69Ga", "quadrupole_coupling_size_MHz": 30.4, "highest_NQR_line_MHz": 15.2}}}, "structure": {"cell": {"a": 8.979, "b": 14.671, "c": 5.855, "beta": 111.88}, "sites": [["La", "4g", 0, 0.2354, 0], ["La", "4i", 0.4103, 0, 0.2038], ["La", "8j", 0.1918, 0.1147, 0.565], ["In", "2a", 0, 0, 0], ["Ga", "4h", 0, 0.3068, 0.5]], "relaxed_in": "r²SCAN", "starting_structure": "a calculated one from the Alexandria database"}, "ground_state": {"method": "r²SCAN", "program": "dft", "energy_above_hull_meV_per_atom": 74, "magnetic_order": "none"}, "notes_on_the_results": {"notes": ["By Löwdin's projections, Ga's p orbital along the axis of Vzz holds 0.77 electrons, and the two across it 0.80 each on average. These counts move charge from anions to cations, so they compare only between sites with like neighbours, and to about 0.03 electron. In our tests an imbalance of under 0.2 electron followed the gradient poorly."]}, "run_times": {"this_property": ["r²SCAN single point with electric field gradients, 2 runs (11 atoms): 17 s (270 k-points) and 37 s (528 k-points) on 16 vCPUs (Intel Xeon).", "r²SCAN single point (11 atoms, 270 k-points): 34 s on 16 vCPUs (Intel Xeon).", "Together these used 23 vCPU-minutes."]}}